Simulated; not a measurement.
{"subject": "Diffusion of one Ir adatom on bare NiAl(110)", "series": ["Adatoms on bare NiAl(110), in which the adatom changes", "Ir adatoms on bare faces of compounds and semiconductors, in which the substrate changes"], "substrate": "The cell has Al₃₂Ni₃₂ and one adatom, in 11.43 × 9.90 Å at 125°, and is 21.6 Å high. The slab was cut from the bulk crystal, with 4 atomic layers. The lowest 2 are held at the bulk's places. Its lattice constants are r²SCAN+rVV10's. The clean slab was relaxed in each semilocal method, also from one random shake, which found nothing lower by over 0.02 eV.", "method": {"r²SCAN+rVV10": "Plane-wave PAW in the DFT code, with a cutoff of 570 eV (the middle of a smooth one), 3 × 3 k-points centred on Γ, Gaussian smearing of 0.15 eV extrapolated to zero, and a dipole correction. Spin is collinear, with a free moment. Each site and saddle is converged to 0.03 eV/Å on DFT's own forces, and each saddle's DFT curvature along its path is negative or nearly zero, unless a doubt says otherwise. Forces had an SCF tolerance of 1e-6 eV an atom, which is looser than the default. Each energy had the default, and the program's search for lower electronic states.", "rev-vdW-DF2": "Converged in the same way in the same cell, with a cutoff of 420 eV. Its points began at r²SCAN+rVV10's, and it had no search of its own for other sites or paths.", "RPBE": "Converged in the same way in the same cell, with a cutoff of 420 eV. Its points began at r²SCAN+rVV10's, and it had no search of its own for other sites or paths.", "search": "The learned potential PET-OMat-S v1.0.0, corrected to this case's 10 r²SCAN+rVV10 points, proposed the structures. From 5 unlike places it found 2 sites and traced 3 paths between sites. Exchange with the surface's atoms isn't covered. Every energy here is DFT's, but which sites a saddle joins, and the stability of each point in other directions, rest on that corrected potential.", "left_out": "The energies have no zero-point or thermal part, and no spin–orbit coupling. The cell is neutral, and the surface has no defects but those named."}, "known_errors": ["Against 87 measured barriers on flat faces, mostly of metals, r²SCAN+rVV10's median error is 26% (0.08 eV), more often too high than too low, which misses our mark of 20%. Between cases that share an adatom or a substrate and differ by over 0.1 eV, it has the right order in 169 of 186 pairs, with a mean error of 47% of the mean difference. The measurements have errors too, and those of different laboratories sometimes differ severalfold. Only 9 of them aren't on metals (Ge(001), Si(001), TiO2(110), graphene), and there the median error is 31% (0.09 eV), or 26% in PBEsol.", "Against 26 measured adsorption energies of metal atoms, nearly all on metals, r²SCAN+rVV10's median error is 26% (0.53 eV; always guessing the measured median gives 15%), and it binds too strongly in 21. That misses our mark of 10%.", "A harder search from other starts, begun on another potential, was made for 19 random cases of this sort (4 slower ones, on the less symmetric faces above all, had not ended, and may do worse). It changed 1 of 18 barriers by over 0.03 eV (+0.12 eV), and 3 more had a value in only one of the searches. Rearranged structures are only met by chance, and it met one over 0.1 eV below the usual search's lowest in 4 of those cases. In one its lowest site was 0.1 eV (3%) lower.", "Thicker or wider slabs of this sort weren't tried with an adatom."], "meanings": "An adsorption energy is from the clean slab and the free atom, and is negative where the atom binds. A barrier for hopping is the highest saddle on the lowest route that was found from the adatom's lowest site to a copy of it, less that site's energy. A structure counts as rearranged, and not as a site, if an atom of the slab has left its place, or if the adatom lies over 2 Å below where it would touch the slab from above (by covalent radii).", "energies_eV": {"barrier for hopping, in the easiest direction": {"r²SCAN+rVV10": 0.709, "rev-vdW-DF2": 0.662, "RPBE": 0.609}, "adsorption energy": {"r²SCAN+rVV10": -5.698, "rev-vdW-DF2": -5.95, "RPBE": -4.952}}, "agreement_between_methods": ["The barrier for hopping spans 0.100 eV among these 3 methods, or 15% of their mean size.", "The adsorption energy spans 0.998 eV among these 3 methods, or 18% of their mean size.", "They agree on the sign of each energy that more than one of them gives."], "rates_per_second": {"about": "At 25, 100, 250 and 400 °C, for crossing one copy of that saddle from the site that its barrier counts from, by transition-state theory with no tunnelling or recrossing. Every method takes r²SCAN+rVV10's prefactors, which treat the adatom alone, on a held slab, as a quantum harmonic oscillator. The prefactors haven't been checked against measurements, and an error of 0.1 eV in a barrier changes a rate 49-fold at 25 °C and 5.6-fold at 400 °C.", "hopping, in the easiest direction": {"prefactor": "2.5e12, 2.5e12, 2.5e12, 2.5e12 (from vibrations of 2.9, 3.3 and 4.2 THz at the site, and 3.5 and 4.6 THz across the saddle)", "r²SCAN+rVV10": "2.6e0, 6.7e2, 3.7e5, 1.2e7", "rev-vdW-DF2": "1.6e1, 2.9e3, 1.1e6, 2.8e7", "RPBE": "1.3e2, 1.5e4, 3.4e6, 7.0e7", "fastest_over_slowest": "49, 22, 9.2, 5.6"}}, "routes_in_r²SCAN+rVV10": {"barrier for hopping, in the easiest direction": "Routes of this height span the whole plane. On the corrected potential one of them has 1 move, of 2.9 Å, and advances by (2.9, 0.0) Å."}, "sites_and_saddles_in_r²SCAN+rVV10": {"lowest site": {"nearest_neighbours_A": "2 Ni at 2.34, 2 Al at 2.44", "height_over_the_clean_slab's_outermost_atom_A": 1.42, "most_displaced_atom_of_the_slab": "Ni, by 0.36 Å", "adatom's_Bader_charge_e": -1.39, "adatom's_Hirshfeld_moment_muB": 0.7, "cell's_moment_muB": 1.7, "change_in_the_work_function_eV": -0.23, "atoms_around_the_adatom_A": "Ir 0.00 0.00 0.00; Ni 1.78 0.00 -1.52; Ni -1.78 0.00 -1.52; Al 0.00 -2.01 -1.38; Al 0.00 2.01 -1.38; Al 0.00 0.00 -3.40; Al -2.93 -2.07 -1.41; Al -2.93 2.07 -1.41; Al 2.93 2.07 -1.41; Al 2.93 -2.07 -1.41"}, "saddle of the hop": {"energy_over_the_lowest_site_eV": 0.709, "nearest_neighbours_A": "1 Ni at 2.26, 1 Al at 2.30", "height_over_the_clean_slab's_outermost_atom_A": 1.56, "most_displaced_atom_of_the_slab": "Ni, by 0.32 Å", "adatom's_Bader_charge_e": -1.24, "adatom's_Hirshfeld_moment_muB": 0.82, "cell's_moment_muB": 1.43, "change_in_the_work_function_eV": -0.25, "adatom's_rough_share_of_the_motion_along_the_path": 0.8, "atoms_around_the_adatom_A": "Ir 0.00 0.00 0.00; Ni -0.87 -0.95 -1.86; Al 0.79 1.48 -1.58; Al -2.00 1.24 -1.36; Ni 2.14 -0.68 -1.65; Al 0.75 -2.75 -1.51; Al 0.73 -0.71 -3.64; Ni -0.77 3.37 -1.76; Al -2.18 -2.82 -1.55; Ni -0.72 1.31 -3.66; Ni -3.56 -0.72 -1.76; Al 3.62 1.32 -1.57"}}, "clean_surface": {"work_function_eV": {"r²SCAN+rVV10": 4.87, "rev-vdW-DF2": 4.87, "RPBE": 4.61}, "top_layer's_d_band_centre_from_the_Fermi_level_eV": {"r²SCAN+rVV10": {"Ni": -1.64}}}, "free_atom": {"moment_muB": {"r²SCAN+rVV10": 3.0, "rev-vdW-DF2": 3.0, "RPBE": 3.0}}, "run_times": ["r²SCAN+rVV10 relaxation of a clean slab (64 atoms): 407 s on 16 vCPUs (AMD EPYC).", "search for sites and paths on the learned potential PET-OMat-S v1.0.0 (65 atoms): 86 s on 8 vCPUs (AMD EPYC).", "r²SCAN+rVV10 single points that steer the search in the DFT code, 3 runs (65 atoms): 127 to 391 s each on 16 vCPUs (AMD EPYC, AMD EPYC 9755, Intel Xeon).", "search for sites and paths on the learned potential PET-OMat-S v1.0.0, corrected to the DFT points so far, 3 runs (65 atoms): 151 to 173 s each on 8 vCPUs (AMD EPYC).", "r²SCAN+rVV10 points that settle a minimum, and its search for lower states, in the DFT code (65 atoms): 442 s on 16 vCPUs (Intel Xeon).", "r²SCAN+rVV10 points that settle a saddle, and its search for lower states, in the DFT code (65 atoms): 816 s on 16 vCPUs (Intel Xeon).", "r²SCAN+rVV10 single point of a clean slab, with the search for lower states, in the DFT code (64 atoms): 1,189 s on 16 vCPUs (Intel Xeon).", "r²SCAN+rVV10 states of a free atom in the DFT code (1 atoms): 242 s on 8 vCPUs (AMD EPYC).", "r²SCAN+rVV10 single points for the adatom's vibrations in the DFT code, 2 runs (65 atoms): 347 to 892 s each on 16 vCPUs (AMD EPYC, AMD EPYC 9755).", "rev-vdW-DF2 relaxation of a clean slab, 2 runs (64 atoms): 36 to 160 s each on 16 vCPUs (AMD EPYC).", "rev-vdW-DF2 single point of a clean slab, with the search for lower states, in the DFT code (64 atoms): 246 s on 16 vCPUs (Intel Xeon).", "rev-vdW-DF2 states of a free atom in the DFT code (1 atoms): 164 s on 8 vCPUs (AMD EPYC).", "rev-vdW-DF2 points that settle a minimum, and its search for lower states, in the DFT code (65 atoms): 296 s on 16 vCPUs (Intel Xeon).", "rev-vdW-DF2 points that settle a saddle, and its search for lower states, in the DFT code (65 atoms): 283 s on 16 vCPUs (AMD EPYC 9R45).", "RPBE relaxation of a clean slab, 2 runs (64 atoms): 27 to 177 s each on 16 vCPUs (AMD EPYC).", "RPBE single point of a clean slab, with the search for lower states, in the DFT code (64 atoms): 148 s on 16 vCPUs (AMD EPYC).", "RPBE states of a free atom in the DFT code (1 atoms): 49 s on 8 vCPUs (AMD EPYC).", "RPBE points that settle a minimum, and its search for lower states, in the DFT code (65 atoms): 124 s on 16 vCPUs (AMD EPYC 9R45).", "RPBE points that settle a saddle, and its search for lower states, in the DFT code (65 atoms): 275 s on 16 vCPUs (AMD EPYC)."]}